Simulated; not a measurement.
{"formula": "Co3O2(BO3)", "space_group": "Pbam", "property": "electric field gradients and quadrupole couplings", "method": {"name": "r²SCAN+U (U = 2.3 eV on Co)", "program": "dft", "known_error": "In our tests on 74 crystals, none a known magnet or with a U, 83 quadrupole couplings lay typically 10% from the measured ones, but small ones can be far off, and in four salts with nearly degenerate d orbitals Fe's Mössbauer splittings were mostly 1.6 to 3 times too large."}, "notes": ["The gradients are for atoms at rest. Vzz is the tensor's principal value of largest size. A coupling is the size of eQVzz/h, for the isotope's tabulated quadrupole moment Q (Stone, IAEA, INDC(NDS)-0833, 2021). A site's number counts its element's sites in the structure's order.", "The gradients are those of the magnetic state, whose order, uneven filling of the orbitals or slight distortion can give a site a gradient or an asymmetry that the structure's symmetry forbids. Where it makes a site's atoms differ, the largest is given. An NQR line leaves out the hyperfine field of that order, which would split it.", "The remaining notes are on the crystal's structure and ground state.", "In our tests on oxides, the gap in r²SCAN with a U missed measured ones by 0.5 eV on average, and was about as often too wide as too narrow.", "r²SCAN+U can choose the wrong magnetic order, or give one to a crystal that really has none."], "caution": "The crystal's structure or ground state is in some doubt; see the notes after the results.", "structure": {"cell": {"a": 9.318, "b": 12.009, "c": 2.962}, "sites": [["Co", "2a", 0, 0, 0], ["Co", "2d", 0, 0.5, 0.5], ["Co", "4g", 0.2428, 0.3878, 0], ["Co", "4h", 0.0029, 0.7762, 0.5], ["B", "4g", 0.235, 0.6394, 0], ["O", "4g", 0.1189, 0.1415, 0], ["O", "4g", 0.1586, 0.5403, 0], ["O", "4g", 0.1608, 0.7388, 0], ["O", "4h", 0.1165, 0.3585, 0.5], ["O", "4h", 0.1249, 0.9194, 0.5]], "relaxed_in": "r²SCAN+U (U = 2.3 eV on Co)", "starting_structure": "a measured one from the Crystallography Open Database"}, "values": {"sites": {"Co1": {"Vzz_1e21_V_per_m2": 10.7, "asymmetry": 0.71, "isotope": "59Co", "quadrupole_coupling_size_MHz": 109, "highest_NQR_line_MHz": 22.1}, "Co2": {"Vzz_1e21_V_per_m2": 10.6, "asymmetry": 0.01, "isotope": "59Co", "quadrupole_coupling_size_MHz": 108, "highest_NQR_line_MHz": 23.1}, "Co3": {"Vzz_1e21_V_per_m2": 5.29, "asymmetry": 0.23, "isotope": "59Co", "quadrupole_coupling_size_MHz": 53.8, "highest_NQR_line_MHz": 11.5}, "Co4": {"Vzz_1e21_V_per_m2": 9.88, "asymmetry": 0.34, "isotope": "59Co", "quadrupole_coupling_size_MHz": 100, "highest_NQR_line_MHz": 21.2}, "B": {"Vzz_1e21_V_per_m2": 2.59, "asymmetry": 0.09, "Vzz_axis": "along c", "isotope": "11B", "quadrupole_coupling_size_MHz": 2.55, "highest_NQR_line_MHz": 1.28}, "O1": {"Vzz_1e21_V_per_m2": 5.52, "asymmetry": 0.59, "isotope": "17O", "quadrupole_coupling_size_MHz": 3.42, "highest_NQR_line_MHz": 0.968}, "O2": {"Vzz_1e21_V_per_m2": 6.07, "asymmetry": 0.14, "isotope": "17O", "quadrupole_coupling_size_MHz": 3.76, "highest_NQR_line_MHz": 1.12}, "O3": {"Vzz_1e21_V_per_m2": 5.2, "asymmetry": 0.27, "isotope": "17O", "quadrupole_coupling_size_MHz": 3.22, "highest_NQR_line_MHz": 0.952}, "O4": {"Vzz_1e21_V_per_m2": -4.83, "asymmetry": 0.35, "isotope": "17O", "quadrupole_coupling_size_MHz": 2.99, "highest_NQR_line_MHz": 0.876}, "O5": {"Vzz_1e21_V_per_m2": -7.62, "asymmetry": 0.39, "isotope": "17O", "quadrupole_coupling_size_MHz": 4.72, "highest_NQR_line_MHz": 1.37}}}, "ground_state": {"method": "r²SCAN+U", "program": "dft", "energy_above_hull_meV_per_atom": 27, "magnetic_order": "ferrimagnetic"}, "notes_on_the_results": {"notes": ["By Löwdin's projections, B's p orbital along the axis of Vzz holds 0.54 electrons, and the two across it 0.64 each on average. These counts move charge from anions to cations, so they compare only between sites with like neighbours, and to about 0.03 electron. In our tests an imbalance of under 0.2 electron followed the gradient poorly.", "The remaining notes are on the crystal's structure and ground state.", "The electrons with a U may settle in several states, and this is the lowest that a search found in this cell."]}, "run_times": {"this_property": ["r²SCAN+U single point with electric field gradients (36 atoms, 120 k-points, spin-polarised): 90 s on 16 vCPUs (AMD EPYC).", "r²SCAN+U single point (36 atoms, 120 k-points, spin-polarised): 95 s on 16 vCPUs (AMD EPYC).", "Together these used 49 vCPU-minutes."]}}